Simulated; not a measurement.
{"formula": "IrAl5", "space_group": "I4/mcm", "property": "electric field gradients and quadrupole couplings", "method": {"name": "r²SCAN", "program": "dft", "known_error": "These runs use's own PAW data, which differ from the ground state's."}, "notes": ["The gradients are for atoms at rest. Vzz is the tensor's principal value of largest size. A coupling is the size of eQVzz/h, for the isotope's tabulated quadrupole moment Q (Stone, IAEA, INDC(NDS)-0833, 2021). A site's number counts its element's sites in the structure's order.", "Spin–orbit coupling is left out, which can move the gradients at and beside Ir. In our tests it moved some heavy elements' by next to nothing, and Bi's in Bi₂Se₃ by over half."], "caution": "Some of these results are doubtful; see the notes after them.", "structure": {"cell": {"a": 6.421, "c": 9.661}, "sites": [["Ir", "4a", 0, 0, 0.25], ["Al", "4c", 0, 0, 0], ["Al", "16l", 0.153, 0.653, 0.145]], "relaxed_in": "r²SCAN", "starting_structure": "a calculated one from the Alexandria database"}, "values": {"sites": {"Ir": {"Vzz_1e21_V_per_m2": 4.81, "asymmetry": 0.0, "Vzz_axis": "along c (towards a neighbouring Al)", "isotope": "191Ir", "quadrupole_coupling_size_MHz": 94.8, "highest_NQR_line_MHz": 47.4}, "Al1": {"Vzz_1e21_V_per_m2": -5.92, "asymmetry": 0.0, "isotope": "27Al", "quadrupole_coupling_size_MHz": 21.0, "highest_NQR_line_MHz": 6.29}, "Al2": {"Vzz_1e21_V_per_m2": 1.62, "asymmetry": 0.33, "isotope": "27Al", "quadrupole_coupling_size_MHz": 5.75, "highest_NQR_line_MHz": 1.69}}}, "ground_state": {"method": "r²SCAN", "program": "dft", "energy_above_hull_meV_per_atom": 10, "magnetic_order": "none"}, "notes_on_the_results": {"notes": ["At Ir, a coarser mesh of k-points changes the gradient by 10%.", "By Löwdin's projections in the DFT code, Ir's d orbitals hold 8.18 electrons, and dxy + dx²−y² − (dxz + dyz)/2 − dz² is +0.01, with z along the axis of Vzz. These counts move charge from anions to cations, so they compare only between sites with like neighbours, and to about 0.03 electron. A positive imbalance makes Vzz more positive, but uneven p orbitals, which aren't counted, often outweigh it.", "The gradient at Ir is less sure than the known error says.", "At Al1 and Al2, a coarser mesh of k-points may change the gradient by up to a quarter, or by 0.04 × 10²¹ V/m² where it is small."]}, "run_times": {"this_property": ["r²SCAN single point with electric field gradients (12 atoms, 10×10×10 k-mesh): 45 s on 4 vCPUs (Intel Xeon).", "r²SCAN single point with electric field gradients on a coarser k-mesh as a check (12 atoms, 432 k-points): 8 s on 4 vCPUs (Intel Xeon).", "r²SCAN single point (12 atoms, 432 k-points): 11 s on 4 vCPUs (AMD EPYC).", "Together these used 4.3 vCPU-minutes."]}}